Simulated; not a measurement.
{"material": "VPt₃ on 3C-SiC(001)", "family": "contacts to silicon carbide", "design": {"semiconductor": "3C-SiC", "face": "(001)", "contact": "VPt3"}, "name": "VPt₃ on 3C-SiC(001)", "semiconductor": "3C-SiC", "semiconductor_face": "(001)", "contact": "VPt3", "contact_structure": "relaxed from COD 2311011", "contact_space_group": "I4/mmm", "spin": "none, so any magnetic order is left out", "terminating_element": null, "segregated_element": null, "method": "Periodic cells of alternating semiconductor and contact, each with two interfaces and its own orientation of the contact, which takes the strain. The learned potential PET-MAD chose each cell's endings and arrangement. Our DFT code then relaxed all but the semiconductor's middle in r²SCAN (PAW, 480 eV). A barrier joins r²SCAN's Fermi level to the bulk's HSE06 band edges through the electrostatic potential in that middle, with spin–orbit coupling in the valence edge. It and the interface energy are means of the cell's two interfaces. The interface energy is against the bulk semiconductor and the strained contact, whose strain energy is the learned potential's, at the chemical potentials given, which are in the middle of any range that is left free, and against the pure element for any added atoms. That with no reservoir has each cell at the potentials that favour it least, of those that the two crystals allow. A relaxation has settled once its forces are under 0.12 eV/Å and the next step promises under 0.03 eV, or once they are under 0.35 eV/Å and two steps have gained under 0.03 eV.", "check_against_measurements": {"summary": "This method failed its comparison with measurements on such contacts. Against 8 published barriers of cleanly laid or reacted contacts on bare 6H-SiC, it was 0.39 eV off (root mean square), and 0.18 eV too high on average. Seven more, on oxygen-covered 3C-SiC, were 0.71 eV too low. Over all 15, the difference between two contacts was 0.51 eV off, which is worse than the 0.41 eV of predicting none, and had the right sign in only 12 of 23 pairs that differ by 0.2 eV or more. Most compounds, and interface energies, are unchecked. The calculated gaps are 0.11 to 0.14 eV under the measured ones in Hara's thesis (Kyoto University). So these values are this method's, and aren't known to be a real contact's.", "properties": {}}, "notes": ["with one cell, the barrier is that of the arrangement found, and another search could give a different one", "every interface is clean and at 0 K; the search lets the outer 3 to 4 Å of each crystal mix, which for a reactive metal can take up most or all of the contact, as that may be only 11 Å thick", "the search is short and can miss the lowest arrangement, and the barriers have no image lowering or band bending", "the k-mesh is shifted to leave out the zone's centre, so states at a band's very edge aren't sampled; a negative barrier means that the Fermi level lies in the band, and its size is rough", "VASP supplied the band edges' small steps from the k-mesh to the true extrema, and the spin–orbit shift"], "electron_barrier_eV": 0.84, "hole_barrier_eV": 1.38, "hse06_band_gap_eV": 2.22, "interface_energy_J_per_m2": 0.86, "interface_energy_with_no_reservoir_J_per_m2": 1.51, "values_are": "means over the cells", "cells_without_a_result": 0, "barrier_standard_error_eV": 0.27, "barrier_standard_error_is": "from the 0.27 eV by which such a contact's cells usually scatter", "chemical_potentials_against_the_elements_eV": {"Si": -0.36, "C": -0.36, "V": -0.98, "Pt": -0.33}, "cells": [{"contact_face": "(001)", "contact_strains_percent": [0.8, 0.8], "area_angstrom2": 75.8, "formula": "C72Pt55Si80V15", "electron_barrier_eV": 0.84, "hole_barrier_eV": 1.38, "interface_energy_J_per_m2": 0.86, "k_mesh": [4, 4, 1], "largest_force_eV_per_angstrom": 0.057, "relaxation_settled": true, "thickest_mixed_layer_angstrom": 0.0, "contact_atoms": 70, "contact_atoms_over_3.6_angstrom_from_the_semiconductors": 50, "structure_from_the_learned_potential": {"lattice_angstrom": [[6.157, 6.157, 0.0], [-6.157, 6.157, 0.0], [3.958, -0.487, 35.365]], "species": ["V", "V", "V", "V", "V", "Pt", "Pt", "Pt", "Pt", "Pt", "Pt", "Pt", "Pt", "Pt", "Pt", "Pt", "Pt", "Pt", "Pt", "Pt", "Si", "Si", "Si", "Si", "Si", "Si", "Si", "Si", "C", "C", "C", "C", "C", "C", "C", "C", "Si", "Si", "Si", "Si", "Si", "Si", "Si", "Si", "C", "C", "C", "C", "C", "C", "C", "C", "Si", "Si", "Si", "Si", "Si", "Si", "Si", "Si", "C", "C", "C", "C", "C", "C", "C", "C", "Si", "Si", "Si", "Si", "Si", "Si", "Si", "Si", "C", "C", "C", "C", "C", "C", "C", "C", "Si", "Si", "Si", "Si", "Si", "Si", "Si", "Si", "C", "C", "C", "C", "C", "C", "C", "C", "Si", "Si", "Si", "Si", "Si", "Si", "Si", "Si", "C", "C", "C", "C", "C", "C", "C", "C", "Si", "Si", "Si", "Si", "Si", "Si", "Si", "Si", "C", "C", "C", "C", "C", "C", "C", "C", "Si", "Si", "Si", "Si", "Si", "Si", "Si", "Si", "C", "C", "C", "C", "C", "C", "C", "C", "Si", "Si", "Si", "Si", "Si", "Si", "Si", "Si", "C", "C", "C", "C", "C", "C", "C", "C", "Si", "Si", "Si", "Si", "Si", "Si", "Si", "Si", "Pt", "Pt", "Pt", "Pt", "Pt", "Pt", "Pt", "Pt", "Pt", "Pt", "Pt", "Pt", "Pt", "Pt", "V", "Pt", "V", "V", "V", "V", "Pt", "Pt", "Pt", "Pt", "Pt", "Pt", "Pt", "Pt", "Pt", "Pt", "V", "V", "V", "V", "V", "Pt", "Pt", "Pt", "Pt", "Pt", "Pt", "Pt", "Pt", "Pt", "Pt", "Pt", "Pt", "Pt", "Pt", "Pt"], "cartesian_positions_angstrom": [[-1.596, 1.648, -14.392], [-4.048, 6.586, -14.366], [0.862, 9.029, -14.367], [3.343, 4.096, -14.357], [-0.376, 5.34, -14.351], [-0.324, 11.623, -14.323], [-1.579, 7.847, -14.305], [-2.865, 3.967, -14.288], [1.978, 6.699, -14.274], [0.956, 2.761, -14.256], [3.899, 5.937, -12.525], [-2.166, 5.899, -12.525], [1.474, 4.74, -12.508], [-4.717, 4.723, -12.49], [-1.031, 9.735, -12.415], [-0.911, 3.567, -12.401], [-3.362, 8.274, -12.177], [0.184, 7.318, -12.168], [2.842, 8.378, -12.151], [0.144, 1.069, -12.152], [-1.56, 7.712, -10.522], [4.602, 7.699, -10.474], [-1.865, 4.608, -10.36], [4.303, 4.622, -10.354], [1.541, 7.705, -10.323], [1.498, 1.562, -10.321], [1.877, 4.621, -10.258], [-4.26, 4.616, -10.247], [-1.535, 6.186, -9.315], [4.618, 6.177, -9.293], [-1.552, 9.207, -9.292], [-1.546, 3.048, -9.279], [1.568, 6.18, -9.237], [-4.593, 6.183, -9.237], [1.513, 3.08, -9.228], [1.518, 9.228, -9.226], [-0.009, 6.167, -8.205], [6.151, 6.164, -8.196], [-0.029, 9.242, -8.186], [-0.026, 3.089, -8.177], [-3.048, 6.182, -8.164], [-3.073, 9.217, -8.164], [3.084, 9.216, -8.157], [3.104, 6.176, -8.152], [-0.011, 4.632, -7.096], [-0.011, 10.784, -7.096], [-3.07, 4.621, -7.091], [-0.008, 7.7, -7.091], [3.085, 4.616, -7.086], [-0.006, 1.543, -7.087], [-3.071, 7.698, -7.06], [3.084, 7.696, -7.056], [-4.62, 4.621, -6.003], [1.535, 4.621, -6.001], [-1.538, 4.623, -5.99], [1.535, 1.539, -5.991], [1.532, 7.697, -5.991], [-1.538, 10.777, -5.99], [-1.533, 7.698, -5.982], [-1.534, 1.541, -5.98], [-1.537, 3.084, -4.897], [-1.539, 6.158, -4.896], [-4.62, 6.156, -4.903], [1.537, 3.082, -4.904], [1.537, 6.156, -4.902], [1.537, 9.24, -4.904], [-1.537, 9.239, -4.896], [4.619, 6.156, -4.896], [0.0, 0.0, -3.81], [0.0, 3.079, -3.81], [-3.079, 3.079, -3.81], [-3.079, 6.157, -3.81], [3.079, 3.079, -3.81], [3.079, 6.157, -3.81], [0.0, 6.157, -3.81], [0.0, 9.236, -3.81], [0.0, 1.539, -2.721], [0.0, 4.618, -2.721], [-3.079, 4.618, -2.721], [-3.079, 7.696, -2.721], [3.079, 4.618, -2.721], [3.079, 7.696, -2.721], [0.0, 7.696, -2.721], [0.0, 10.775, -2.721], [1.539, 10.775, -1.633], [1.539, 1.539, -1.633], [4.618, 7.696, -1.633], [-1.539, 4.618, -1.633], [-1.539, 7.696, -1.633], [4.618, 4.618, -1.633], [1.539, 4.618, -1.633], [1.539, 7.696, -1.633], [-4.618, 6.157, -0.544], [1.539, 3.079, -0.544], [-1.539, 3.079, -0.544], [-1.539, 6.157, -0.544], [-1.539, 9.236, -0.544], [4.618, 6.157, -0.544], [1.539, 6.157, -0.544], [1.539, 9.236, -0.544], [-3.079, 3.079, 0.544], [-3.079, 6.157, 0.544], [0.0, 0.0, 0.544], [0.0, 3.079, 0.544], [0.0, 6.157, 0.544], [0.0, 9.236, 0.544], [3.079, 3.079, 0.544], [3.079, 6.157, 0.544], [-3.079, 4.618, 1.633], [-3.079, 7.696, 1.633], [0.0, 1.539, 1.633], [0.0, 4.618, 1.633], [0.0, 7.696, 1.633], [0.0, 10.775, 1.633], [3.079, 4.618, 1.633], [3.079, 7.696, 1.633], [4.618, 7.696, 2.721], [-1.539, 4.618, 2.721], [-4.618, 4.618, 2.721], [1.539, 1.539, 2.721], [1.539, 4.618, 2.721], [1.539, 7.696, 2.721], [-1.539, 7.696, 2.721], [4.618, 4.618, 2.721], [-1.539, 3.079, 3.81], [-1.539, 6.157, 3.81], [-4.618, 6.157, 3.81], [1.539, 3.079, 3.81], [1.539, 6.157, 3.81], [1.539, 9.236, 3.81], [-1.539, 9.236, 3.81], [4.618, 6.157, 3.81], [0.001, 0.003, 4.895], [0.001, 3.072, 4.901], [-3.079, 3.076, 4.91], [-3.08, 6.156, 4.901], [3.078, 3.074, 4.909], [3.079, 6.156, 4.9], [0.001, 6.161, 4.893], [0.002, 9.231, 4.901], [0.003, 4.622, 5.968], [0.002, 10.78, 5.972], [0.001, 7.69, 5.998], [3.085, 4.623, 5.997], [0.0, 1.531, 6.001], [-3.089, 7.685, 6.004], [-3.078, 4.625, 6.0], [3.074, 7.685, 6.004], [1.525, 4.64, 7.064], [-1.516, 4.619, 7.069], [-4.638, 4.645, 7.076], [-1.516, 10.776, 7.077], [-1.545, 7.668, 7.087], [4.616, 7.665, 7.097], [1.539, 7.689, 7.107], [-4.623, 7.685, 7.115], [-1.534, 9.206, 8.141], [-1.526, 3.054, 8.139], [1.523, 3.104, 8.148], [1.52, 9.257, 8.15], [-1.507, 6.148, 8.188], [1.524, 6.154, 8.204], [4.649, 6.142, 8.203], [-4.642, 6.159, 8.226], [-3.069, 3.436, 9.16], [3.083, 3.413, 9.169], [-0.015, 9.194, 9.233], [-0.001, 3.08, 9.234], [3.079, 5.835, 9.265], [-3.062, 5.829, 9.27], [-0.0, 6.139, 9.383], [-0.013, 12.291, 9.433], [0.476, 7.835, 11.063], [-0.671, 4.379, 11.06], [0.385, 1.721, 11.079], [-0.57, 10.49, 11.087], [-2.018, 6.779, 11.314], [4.127, 6.66, 11.327], [2.981, 9.133, 11.401], [2.964, 3.008, 11.418], [1.768, 5.432, 11.44], [-4.351, 5.526, 11.44], [-1.215, 8.648, 13.167], [1.009, 3.51, 13.187], [-2.419, 4.827, 13.202], [6.016, 6.116, 13.218], [-3.792, 7.314, 13.262], [2.241, 7.371, 13.236], [-1.323, 2.392, 13.278], [3.611, 4.873, 13.267], [1.118, 9.796, 13.277], [-0.097, 6.09, 13.305], [-4.398, 5.468, 15.159], [0.493, 7.947, 15.224], [-0.703, 4.238, 15.214], [4.194, 6.715, 15.178], [2.983, 3.016, 15.159], [-1.951, 6.721, 15.162], [2.974, 9.173, 15.181], [1.746, 5.461, 15.166], [0.519, 1.763, 15.218], [-0.717, 10.417, 15.209], [1.143, 3.625, 17.139], [6.052, 6.08, 17.14], [-1.338, 8.565, 17.139], [-2.566, 4.862, 17.137], [2.361, 7.321, 17.137], [-3.787, 7.322, 17.134], [1.144, 9.81, 17.145], [-0.092, 6.08, 17.135], [-1.351, 2.405, 17.138], [3.574, 4.853, 17.14], [0.51, 1.768, 19.059], [-0.717, 10.395, 19.12], [-1.943, 6.727, 19.054], [2.986, 9.186, 19.105], [1.738, 5.462, 19.12], [2.991, 3.014, 19.123], [-4.429, 5.479, 19.112], [0.528, 7.939, 19.065], [-0.711, 4.245, 19.096], [4.192, 6.7, 19.062]]}, "structure_relaxed_in_r2scan": {"lattice_angstrom": [[6.157, 6.157, 0.0], [-6.157, 6.157, 0.0], [3.966, -0.499, 35.285]], "species": ["V", "V", "V", "V", "V", "Pt", "Pt", "Pt", "Pt", "Pt", "Pt", "Pt", "Pt", "Pt", "Pt", "Pt", "Pt", "Pt", "Pt", "Pt", "Si", "Si", "Si", "Si", "Si", "Si", "Si", "Si", "C", "C", "C", "C", "C", "C", "C", "C", "Si", "Si", "Si", "Si", "Si", "Si", "Si", "Si", "C", "C", "C", "C", "C", "C", "C", "C", "Si", "Si", "Si", "Si", "Si", "Si", "Si", "Si", "C", "C", "C", "C", "C", "C", "C", "C", "Si", "Si", "Si", "Si", "Si", "Si", "Si", "Si", "C", "C", "C", "C", "C", "C", "C", "C", "Si", "Si", "Si", "Si", "Si", "Si", "Si", "Si", "C", "C", "C", "C", "C", "C", "C", "C", "Si", "Si", "Si", "Si", "Si", "Si", "Si", "Si", "C", "C", "C", "C", "C", "C", "C", "C", "Si", "Si", "Si", "Si", "Si", "Si", "Si", "Si", "C", "C", "C", "C", "C", "C", "C", "C", "Si", "Si", "Si", "Si", "Si", "Si", "Si", "Si", "C", "C", "C", "C", "C", "C", "C", "C", "Si", "Si", "Si", "Si", "Si", "Si", "Si", "Si", "C", "C", "C", "C", "C", "C", "C", "C", "Si", "Si", "Si", "Si", "Si", "Si", "Si", "Si", "Pt", "Pt", "Pt", "Pt", "Pt", "Pt", "Pt", "Pt", "Pt", "Pt", "Pt", "Pt", "Pt", "Pt", "V", "Pt", "V", "V", "V", "V", "Pt", "Pt", "Pt", "Pt", "Pt", "Pt", "Pt", "Pt", "Pt", "Pt", "V", "V", "V", "V", "V", "Pt", "Pt", "Pt", "Pt", "Pt", "Pt", "Pt", "Pt", "Pt", "Pt", "Pt", "Pt", "Pt", "Pt", "Pt"], "cartesian_positions_angstrom": [[-1.611, 1.669, -14.368], [-4.058, 6.59, -14.331], [0.844, 9.042, -14.338], [3.334, 4.11, -14.314], [-0.397, 5.348, -14.31], [-0.339, 11.628, -14.286], [-1.589, 7.856, -14.298], [-2.867, 3.983, -14.255], [1.959, 6.722, -14.253], [0.94, 2.762, -14.242], [3.881, 5.966, -12.492], [-2.194, 5.925, -12.484], [1.471, 4.75, -12.51], [-4.729, 4.73, -12.468], [-1.049, 9.736, -12.408], [-0.92, 3.575, -12.391], [-3.39, 8.295, -12.194], [0.189, 7.322, -12.182], [2.839, 8.418, -12.14], [0.136, 1.06, -12.166], [-1.551, 7.704, -10.518], [4.614, 7.7, -10.463], [-1.86, 4.604, -10.324], [4.309, 4.616, -10.328], [1.535, 7.706, -10.317], [1.496, 1.547, -10.314], [1.871, 4.615, -10.244], [-4.248, 4.599, -10.223], [-1.526, 6.186, -9.302], [4.625, 6.18, -9.29], [-1.55, 9.192, -9.287], [-1.54, 3.037, -9.266], [1.571, 6.18, -9.241], [-4.591, 6.178, -9.233], [1.512, 3.067, -9.233], [1.52, 9.215, -9.214], [-0.004, 6.169, -8.2], [6.158, 6.164, -8.191], [-0.026, 9.235, -8.178], [-0.022, 3.084, -8.17], [-3.046, 6.176, -8.159], [-3.074, 9.206, -8.163], [3.086, 9.205, -8.149], [3.106, 6.172, -8.153], [-0.007, 4.63, -7.097], [-0.009, 10.78, -7.097], [-3.068, 4.615, -7.091], [-0.006, 7.696, -7.085], [3.086, 4.611, -7.093], [-0.003, 1.539, -7.081], [-3.072, 7.694, -7.058], [3.087, 7.689, -7.051], [-4.619, 4.618, -6.003], [1.537, 4.619, -6.002], [-1.536, 4.621, -5.991], [1.535, 1.537, -5.988], [1.532, 7.694, -5.989], [-1.537, 10.775, -5.992], [-1.532, 7.696, -5.982], [-1.53, 1.538, -5.978], [-1.536, 3.081, -4.898], [-1.539, 6.157, -4.897], [-4.619, 6.153, -4.903], [1.538, 3.081, -4.904], [1.538, 6.154, -4.903], [1.538, 9.238, -4.905], [-1.536, 9.237, -4.898], [4.619, 6.154, -4.897], [0.0, 0.0, -3.81], [0.0, 3.079, -3.81], [-3.079, 3.079, -3.81], [-3.079, 6.157, -3.81], [3.079, 3.079, -3.81], [3.079, 6.157, -3.81], [0.0, 6.157, -3.81], [0.0, 9.236, -3.81], [0.0, 1.539, -2.721], [0.0, 4.618, -2.721], [-3.079, 4.618, -2.721], [-3.079, 7.696, -2.721], [3.079, 4.618, -2.721], [3.079, 7.696, -2.721], [0.0, 7.696, -2.721], [0.0, 10.775, -2.721], [1.539, 10.775, -1.633], [1.539, 1.539, -1.633], [4.618, 7.696, -1.633], [-1.539, 4.618, -1.633], [-1.539, 7.696, -1.633], [4.618, 4.618, -1.633], [1.539, 4.618, -1.633], [1.539, 7.696, -1.633], [-4.618, 6.157, -0.544], [1.539, 3.079, -0.544], [-1.539, 3.079, -0.544], [-1.539, 6.157, -0.544], [-1.539, 9.236, -0.544], [4.618, 6.157, -0.544], [1.539, 6.157, -0.544], [1.539, 9.236, -0.544], [-3.079, 3.079, 0.544], [-3.079, 6.157, 0.544], [0.0, 0.0, 0.544], [0.0, 3.079, 0.544], [0.0, 6.157, 0.544], [0.0, 9.236, 0.544], [3.079, 3.079, 0.544], [3.079, 6.157, 0.544], [-3.079, 4.618, 1.633], [-3.079, 7.696, 1.633], [0.0, 1.539, 1.633], [0.0, 4.618, 1.633], [0.0, 7.696, 1.633], [0.0, 10.775, 1.633], [3.079, 4.618, 1.633], [3.079, 7.696, 1.633], [4.618, 7.696, 2.721], [-1.539, 4.618, 2.721], [-4.618, 4.618, 2.721], [1.539, 1.539, 2.721], [1.539, 4.618, 2.721], [1.539, 7.696, 2.721], [-1.539, 7.696, 2.721], [4.618, 4.618, 2.721], [-1.539, 3.079, 3.81], [-1.539, 6.157, 3.81], [-4.618, 6.157, 3.81], [1.539, 3.079, 3.81], [1.539, 6.157, 3.81], [1.539, 9.236, 3.81], [-1.539, 9.236, 3.81], [4.618, 6.157, 3.81], [0.001, 0.006, 4.894], [0.002, 3.072, 4.899], [-3.079, 3.078, 4.91], [-3.08, 6.159, 4.902], [3.078, 3.077, 4.91], [3.079, 6.158, 4.903], [0.001, 6.165, 4.892], [0.002, 9.231, 4.899], [0.009, 4.625, 5.965], [0.004, 10.781, 5.971], [0.001, 7.693, 5.994], [3.088, 4.624, 6.004], [0.001, 1.534, 5.997], [-3.089, 7.69, 6.007], [-3.074, 4.627, 6.003], [3.075, 7.688, 6.007], [1.527, 4.644, 7.066], [-1.508, 4.624, 7.063], [-4.635, 4.649, 7.072], [-1.508, 10.777, 7.077], [-1.544, 7.674, 7.083], [4.62, 7.67, 7.091], [1.536, 7.697, 7.104], [-4.628, 7.692, 7.113], [-1.524, 9.207, 8.149], [-1.515, 3.059, 8.129], [1.52, 3.109, 8.156], [1.522, 9.261, 8.148], [-1.496, 6.156, 8.18], [1.519, 6.163, 8.204], [4.664, 6.145, 8.201], [-4.644, 6.169, 8.216], [-3.056, 3.448, 9.141], [3.084, 3.409, 9.162], [-0.003, 9.191, 9.23], [-0.006, 3.073, 9.233], [3.083, 5.848, 9.244], [-3.063, 5.835, 9.24], [-0.001, 6.153, 9.378], [-0.005, 12.302, 9.433], [0.489, 7.831, 11.083], [-0.711, 4.38, 11.056], [0.384, 1.728, 11.099], [-0.587, 10.465, 11.11], [-2.025, 6.776, 11.311], [4.128, 6.648, 11.324], [2.978, 9.125, 11.388], [2.956, 3.01, 11.43], [1.74, 5.419, 11.414], [-4.372, 5.502, 11.405], [-1.208, 8.636, 13.163], [0.98, 3.496, 13.177], [-2.43, 4.832, 13.181], [6.012, 6.113, 13.217], [-3.796, 7.3, 13.234], [2.234, 7.357, 13.206], [-1.337, 2.379, 13.261], [3.6, 4.874, 13.234], [1.119, 9.793, 13.255], [-0.117, 6.086, 13.292], [-4.401, 5.458, 15.129], [0.488, 7.934, 15.202], [-0.714, 4.24, 15.194], [4.174, 6.716, 15.151], [2.973, 3.013, 15.132], [-1.966, 6.728, 15.141], [2.967, 9.17, 15.146], [1.743, 5.447, 15.13], [0.512, 1.753, 15.201], [-0.726, 10.416, 15.184], [1.135, 3.608, 17.101], [6.04, 6.073, 17.112], [-1.338, 8.565, 17.106], [-2.56, 4.86, 17.107], [2.349, 7.323, 17.102], [-3.8, 7.313, 17.106], [1.136, 9.8, 17.108], [-0.101, 6.073, 17.104], [-1.347, 2.402, 17.106], [3.567, 4.854, 17.106], [0.511, 1.763, 19.022], [-0.725, 10.395, 19.078], [-1.959, 6.724, 19.011], [2.987, 9.19, 19.054], [1.73, 5.455, 19.084], [2.992, 3.018, 19.077], [-4.444, 5.466, 19.081], [0.524, 7.934, 19.019], [-0.715, 4.243, 19.066], [4.182, 6.699, 19.013]]}}], "notes_on_the_results": {"notes": ["the search could add or remove atoms at the chemical potentials given, as if from a reservoir, and the interface energy includes what that gained; had the two crystals been their only source, with pure elements left over, the same cells would give 1.51 J/m², or less if those elements reacted in turn"]}, "run_times": ["structure search with the learned potential PET-MAD, 2 runs (209 to 222 atoms): 929 to 1,168 s each on 16 vCPUs (AMD EPYC).", "r²SCAN relaxation in our DFT code (222 atoms): 178 s on 16 vCPUs (AMD EPYC).", "r²SCAN single point in our DFT code (222 atoms): 1,897 s on 16 vCPUs (AMD EPYC)."]}